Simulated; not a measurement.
{"material": "amorphous Ti₂Y₂O₇ on Ge₇Sn", "family": "amorphous insulators on silicon, germanium and other cubic channels", "design": {"channel": "Ge7Sn", "host": "Y", "guest": "Ti", "share": 0.5, "nitrogen": 0}, "what": "one periodic stack of amorphous Ti₂Y₂O₇ and Ge₇Sn(001), with two interfaces", "formula": "Sn12Ti24Y24Ge76O100", "method": "A stack is periodic, with two abrupt interfaces on Ge₇Sn(001), and has no native oxide, interlayer, hydrogen or fixed charge. The insulator has just enough extra anions to take the electrons of the faces' cut bonds. The channel is an unstrained, ordered cell of eight atoms, and not a random alloy. The insulator was melted and quenched between the faces by the learned potential PET-MAD, with every mass set to 25 u, under restraints that keep the channel whole, its back bonds free of anions, the anions apart and the film unpolarised. Then r²SCAN relaxed it for up to about eight steps at one k-point, with the channel's inner planes held, and lined up the two sides by the potentials at their atoms. The insulator's edges are medians over 6 cells of the glass alone, which PET-MAD quenched and r²SCAN relaxed. They are from PBE0 with 1/ε∞ of exact exchange, in one snapshot of PET-MAD's zero-point and 300 K vibrations. The channel's edges are HSE06's at r²SCAN's lattice, with the valence edge raised as spin–orbit coupling raises r²SCAN's. The code is our DFT code, but for the channel's lattice and spin–orbit shift and the glass's ε∞, which are VASP's.", "check_against_measurements": {"summary": "This method failed its check, against internal photoemission from one group on 12 channels and photoemission from seven groups on silicon. Between channels, a change in the insulator's conduction edge over the channel's valence edge was 0.68 eV off (root mean square), where 0.5 was allowed and predicting no change gives 0.70. A change of insulator was 0.69 eV off for electrons, against 0.64, and 0.87 for holes, against 0.92. Without silica, both were about twice as far off as predicting no change. Against internal photoemission, the conduction edges of insulators other than silica lay 0.5 eV too low on silicon, on average, and 0.5 eV too high on germanium. Barriers for holes were 0.7 eV too high on average, and Al₂O₃'s and HfO₂'s on silicon 0.9 to 2.3 eV too high. Nine of the alloy channels weren't compared, SiGe among them. The channel's gap, which the barrier for electrons subtracts, is unchecked, as are the density, the permittivity and the bonds.", "properties": {}}, "caveats": ["The potential feels no long-range field, and it sets where the ions near the interface end up, and so the interface's dipole. Melting eight pairs again in r²SCAN moved their mean barriers by up to 0.7 eV, and the standard errors leave that out.", "A stack has a gap if r²SCAN gives it over 0.3 eV at its one k-point. The others are averaged in, and the mean is unsound if they are the majority.", "By our own rule, a cell is partly crystallised if its cations' strongest Bragg peak is over half a perfect crystal's. Glassy ones have 0.15 to 0.4 of it, and some lie between.", "The hybrid's gaps of these glasses can miss those of real films by about 2 eV either way. Silica's is 9.9 eV against a measured 8.9 (Afanas'ev and Stesmans, 2000)."], "caution": "Some of these results are doubtful; see the notes after them.", "this_stack": {"electron_barrier_ev": 2.13, "hole_barrier_ev": 3.072, "r2scan_gap_at_one_k_point_ev": 0.63}, "mean_of_all_stacks": {"electron_barrier_ev": 2.305, "hole_barrier_ev": 2.897, "percent_with_a_gap": 90.0}, "partly_crystallised": false, "strongest_bragg_peak_of_the_cations": 0.183, "mean_atom_of_the_channel_faces": {"bonds_to_insulator_anions": 2.0, "bonds_to_insulator_cations": 0.0, "bonds_along_the_face": 0.0, "share_with_under_four_bonds": 0.0}, "largest_force_left_ev_angstrom": 0.479, "quench_ps": 14.1, "structure_from_learned_potential": {"lattice_angstrom": [[11.592, 0.0, 0.0], [0.0, 11.592, 0.0], [0.0, 0.0, 32.069]], "sites_fractional": [["Ge", 0.0246, 0.0289, 0.4704], ["Ge", 0.2419, 0.2298, 0.4652], ["Ge", 0.0595, 0.53, 0.4539], ["Ge", 0.2513, 0.7483, 0.4533], ["Ge", 0.5509, 0.0268, 0.4528], ["Ge", 0.7228, 0.2555, 0.4494], ["Ge", 0.556, 0.5442, 0.4569], ["Ge", 0.7558, 0.7585, 0.453], ["Ge", 0.1489, 0.3749, 0.412], ["Sn", 0.3799, 0.1243, 0.4122], ["Ge", 0.1258, 0.8886, 0.4156], ["Sn", 0.3904, 0.6289, 0.4072], ["Ge", 0.6214, 0.3901, 0.4046], ["Sn", 0.8878, 0.1313, 0.4141], ["Ge", 0.6438, 0.8846, 0.4058], ["Sn", 0.8906, 0.6241, 0.4104], ["Ge", 0.0123, 0.2612, 0.3649], ["Ge", 0.2477, 0.9984, 0.3643], ["Ge", 0.0101, 0.7625, 0.3642], ["Ge", 0.256, 0.4974, 0.3621], ["Ge", 0.5002, 0.2576, 0.3622], ["Ge", 0.7604, 0.0081, 0.3617], ["Ge", 0.5135, 0.7639, 0.3616], ["Ge", 0.7548, 0.5022, 0.3615], ["Ge", 0.125, 0.125, 0.3178], ["Ge", 0.375, 0.375, 0.3178], ["Ge", 0.125, 0.625, 0.3178], ["Ge", 0.375, 0.875, 0.3178], ["Ge", 0.625, 0.125, 0.3178], ["Ge", 0.875, 0.375, 0.3178], ["Ge", 0.625, 0.625, 0.3178], ["Ge", 0.875, 0.875, 0.3178], ["Ge", 0.0041, 0.9959, 0.2741], ["Ge", 0.2459, 0.2541, 0.2741], ["Ge", 0.0041, 0.4959, 0.2741], ["Ge", 0.2459, 0.7541, 0.2741], ["Ge", 0.5041, 0.9959, 0.2741], ["Ge", 0.7459, 0.2541, 0.2741], ["Ge", 0.5041, 0.4959, 0.2741], ["Ge", 0.7459, 0.7541, 0.2741], ["Ge", 0.125, 0.375, 0.2274], ["Sn", 0.375, 0.125, 0.2274], ["Ge", 0.125, 0.875, 0.2274], ["Sn", 0.375, 0.625, 0.2274], ["Ge", 0.625, 0.375, 0.2274], ["Sn", 0.875, 0.125, 0.2274], ["Ge", 0.625, 0.875, 0.2274], ["Sn", 0.875, 0.625, 0.2274], ["Ge", 0.0041, 0.2541, 0.1807], ["Ge", 0.2459, 0.9959, 0.1807], ["Ge", 0.0041, 0.7541, 0.1807], ["Ge", 0.2459, 0.4959, 0.1807], ["Ge", 0.5041, 0.2541, 0.1807], ["Ge", 0.7459, 0.9959, 0.1807], ["Ge", 0.5041, 0.7541, 0.1807], ["Ge", 0.7459, 0.4959, 0.1807], ["Ge", 0.125, 0.125, 0.137], ["Ge", 0.375, 0.375, 0.137], ["Ge", 0.125, 0.625, 0.137], ["Ge", 0.375, 0.875, 0.137], ["Ge", 0.625, 0.125, 0.137], ["Ge", 0.875, 0.375, 0.137], ["Ge", 0.625, 0.625, 0.137], ["Ge", 0.875, 0.875, 0.137], ["Ge", 0.9964, 0.0035, 0.0948], ["Ge", 0.2553, 0.2444, 0.0916], ["Ge", 0.0036, 0.4973, 0.0923], ["Ge", 0.2377, 0.7627, 0.0897], ["Ge", 0.4972, 0.9993, 0.0905], ["Ge", 0.737, 0.2642, 0.0927], ["Ge", 0.493, 0.5044, 0.0904], ["Ge", 0.7478, 0.7487, 0.0931], ["Ge", 0.1231, 0.3645, 0.0509], ["Sn", 0.3736, 0.1201, 0.0349], ["Ge", 0.1105, 0.894, 0.0446], ["Sn", 0.3474, 0.6207, 0.0398], ["Ge", 0.6186, 0.3838, 0.044], ["Sn", 0.8544, 0.1207, 0.0495], ["Ge", 0.6135, 0.8626, 0.0497], ["Sn", 0.8758, 0.6239, 0.0429], ["Ge", 0.9979, 0.2436, 0.0083], ["Ge", 0.1928, 0.0329, 0.9885], ["Ge", 0.9693, 0.7914, 0.999], ["Ge", 0.2388, 0.4559, 0.9945], ["Ge", 0.4882, 0.2864, 0.9929], ["Ge", 0.7393, 0.9743, 0.0044], ["Ge", 0.5035, 0.7386, 0.9996], ["Ge", 0.7245, 0.5191, 0.994], ["O", 0.4014, 0.7697, 0.7797], ["O", 0.1232, 0.2355, 0.6753], ["Ti", 0.8102, 0.9112, 0.7549], ["O", 0.5308, 0.2978, 0.9416], ["Ti", 0.948, 0.5554, 0.6875], ["O", 0.5628, 0.6218, 0.7351], ["O", 0.2814, 0.1898, 0.8], ["O", 0.6788, 0.018, 0.9577], ["O", 0.6046, 0.9076, 0.6239], ["O", 0.1595, 0.6356, 0.4738], ["O", 0.731, 0.7679, 0.7743], ["O", 0.9641, 0.016, 0.521], ["Ti", 0.1661, 0.0416, 0.6777], ["O", 0.8179, 0.5747, 0.718], ["O", 0.2703, 0.9541, 0.5282], ["O", 0.8342, 0.9864, 0.7038], ["O", 0.9669, 0.0227, 0.8927], ["O", 0.9285, 0.8391, 0.5879], ["Y", 0.3711, 0.6195, 0.5407], ["O", 0.2877, 0.0087, 0.8562], ["Y", 0.7152, 0.5675, 0.7765], ["O", 0.0692, 0.0475, 0.8226], ["O", 0.7507, 0.2318, 0.7127], ["O", 0.9268, 0.7116, 0.8282], ["O", 0.0462, 0.4498, 0.7026], ["O", 0.2636, 0.118, 0.7268], ["Ti", 0.145, 0.0951, 0.7723], ["Ti", 0.7227, 0.2791, 0.7651], ["O", 0.8524, 0.1827, 0.7873], ["O", 0.9611, 0.2442, 0.8589], ["Y", 0.1998, 0.3424, 0.7277], ["Y", 0.6046, 0.1214, 0.569], ["O", 0.0492, 0.6038, 0.5744], ["O", 0.9428, 0.3233, 0.967], ["Y", 0.2601, 0.1029, 0.569], ["O", 0.1605, 0.8828, 0.6846], ["O", 0.0237, 0.6768, 0.657], ["Ti", 0.6558, 0.3967, 0.5369], ["O", 0.3148, 0.3501, 0.8738], ["Ti", 0.8074, 0.3769, 0.6107], ["O", 0.1997, 0.9625, 0.9389], ["O", 0.3331, 0.2653, 0.5967], ["O", 0.5258, 0.9606, 0.5009], ["Ti", 0.3119, 0.1799, 0.8556], ["Y", 0.6538, 0.6478, 0.9135], ["O", 0.0977, 0.1879, 0.5888], ["O", 0.4448, 0.0059, 0.7888], ["Ti", 0.1212, 0.0067, 0.8811], ["O", 0.6746, 0.8908, 0.8562], ["O", 0.1299, 0.444, 0.7828], ["Ti", 0.1536, 0.6041, 0.627], ["Ti", 0.837, 0.8944, 0.5476], ["O", 0.4083, 0.3121, 0.7372], ["Y", 0.4583, 0.0046, 0.6502], ["O", 0.5255, 0.495, 0.5087], ["O", 0.4721, 0.4617, 0.6765], ["Ti", 0.3429, 0.9058, 0.8135], ["Y", 0.7916, 0.9531, 0.91], ["O", 0.5912, 0.2115, 0.7829], ["O", 0.7264, 0.7776, 0.5608], ["O", 0.5344, 0.2972, 0.5484], ["Y", 0.9658, 0.8677, 0.6729], ["O", 0.266, 0.6131, 0.6713], ["O", 0.3931, 0.8071, 0.8587], ["O", 0.2889, 0.5672, 0.837], ["O", 0.4291, 0.8608, 0.696], ["O", 0.7518, 0.271, 0.5687], ["O", 0.0741, 0.4643, 0.8718], ["Ti", 0.3749, 0.3524, 0.5574], ["O", 0.4391, 0.0189, 0.5755], ["O", 0.6226, 0.6444, 0.9841], ["Y", 0.6583, 0.5605, 0.675], ["O", 0.3239, 0.5271, 0.7469], ["Y", 0.277, 0.7686, 0.7179], ["Y", 0.978, 0.3543, 0.8063], ["Ti", 0.4813, 0.4697, 0.7468], ["Ti", 0.6118, 0.7721, 0.6036], ["Ti", 0.901, 0.1078, 0.8372], ["O", 0.3501, 0.7643, 0.4953], ["O", 0.1222, 0.1454, 0.4835], ["O", 0.0226, 0.0413, 0.6535], ["Ti", 0.0863, 0.4657, 0.5524], ["O", 0.6547, 0.6544, 0.4725], ["O", 0.7498, 0.5077, 0.9402], ["O", 0.9092, 0.2558, 0.6365], ["O", 0.7351, 0.7009, 0.6381], ["O", 0.1933, 0.4218, 0.9429], ["O", 0.8566, 0.8887, 0.9798], ["O", 0.6856, 0.3873, 0.6437], ["Ti", 0.4119, 0.9003, 0.5351], ["O", 0.3119, 0.2429, 0.5142], ["O", 0.7457, 0.494, 0.5697], ["O", 0.8707, 0.9382, 0.8082], ["O", 0.0988, 0.1548, 0.9763], ["O", 0.7759, 0.0312, 0.5657], ["O", 0.0685, 0.2367, 0.7609], ["O", 0.2471, 0.4569, 0.5385], ["Ti", 0.4113, 0.154, 0.7531], ["Ti", 0.7749, 0.7782, 0.8355], ["O", 0.1206, 0.8418, 0.8681], ["Ti", 0.4016, 0.5611, 0.6399], ["O", 0.4753, 0.771, 0.5649], ["O", 0.0533, 0.029, 0.7345], ["O", 0.6636, 0.9739, 0.7637], ["Y", 0.5493, 0.8312, 0.7448], ["O", 0.5166, 0.6624, 0.6392], ["O", 0.7642, 0.1011, 0.8634], ["Y", 0.5006, 0.3627, 0.8814], ["O", 0.8813, 0.5041, 0.6385], ["O", 0.1487, 0.4441, 0.6187], ["O", 0.4681, 0.1769, 0.8592], ["O", 0.638, 0.1433, 0.4738], ["O", 0.6719, 0.6522, 0.8401], ["Y", 0.0575, 0.2922, 0.916], ["O", 0.6328, 0.4089, 0.7344], ["O", 0.1761, 0.1618, 0.8907], ["O", 0.5688, 0.1548, 0.6315], ["O", 0.0338, 0.7463, 0.9535], ["O", 0.2708, 0.6545, 0.5962], ["O", 0.8165, 0.7597, 0.8969], ["O", 0.3788, 0.3951, 0.9977], ["O", 0.2196, 0.9216, 0.7787], ["O", 0.5187, 0.479, 0.8012], ["O", 0.1509, 0.696, 0.7672], ["O", 0.4288, 0.4867, 0.589], ["Y", 0.0121, 0.6918, 0.8909], ["O", 0.9755, 0.3642, 0.5738], ["Y", 0.4654, 0.6455, 0.8335], ["Y", 0.5726, 0.273, 0.6818], ["O", 0.5052, 0.551, 0.8907], ["O", 0.7366, 0.3593, 0.4906], ["O", 0.4898, 0.1091, 0.7093], ["Ti", 0.0696, 0.2988, 0.6268], ["Ti", 0.2185, 0.5673, 0.786], ["Y", 0.0432, 0.8406, 0.7947], ["Y", 0.2942, 0.8045, 0.9142], ["Y", 0.9173, 0.1628, 0.5664], ["Ti", 0.2213, 0.4926, 0.8867], ["O", 0.0175, 0.4648, 0.5006], ["O", 0.2086, 0.6369, 0.9084], ["O", 0.4602, 0.784, 0.9497], ["O", 0.8312, 0.8396, 0.4902], ["Y", 0.8618, 0.6553, 0.5913], ["O", 0.9362, 0.8127, 0.7378], ["O", 0.2727, 0.0479, 0.6371], ["Y", 0.9254, 0.1535, 0.7029], ["Y", 0.6091, 0.0565, 0.8245], ["O", 0.8027, 0.4061, 0.7926]]}, "structure_after_r2scan": {"lattice_angstrom": [[11.592, 0.0, 0.0], [0.0, 11.592, 0.0], [0.0, 0.0, 32.069]], "sites_fractional": [["Ge", 0.021, 0.0201, 0.4635], ["Ge", 0.2368, 0.2168, 0.4645], ["Ge", 0.0482, 0.522, 0.4524], ["Ge", 0.2434, 0.7343, 0.4536], ["Ge", 0.5468, 0.0123, 0.4512], ["Ge", 0.7191, 0.2406, 0.4462], ["Ge", 0.5474, 0.5246, 0.4551], ["Ge", 0.7383, 0.7411, 0.4467], ["Ge", 0.1456, 0.3693, 0.413], ["Sn", 0.3775, 0.1159, 0.4125], ["Ge", 0.1268, 0.8798, 0.4152], ["Sn", 0.3852, 0.6219, 0.4081], ["Ge", 0.6205, 0.3794, 0.4033], ["Sn", 0.885, 0.1255, 0.4107], ["Ge", 0.6348, 0.8755, 0.4027], ["Sn", 0.8865, 0.6189, 0.408], ["Ge", 0.011, 0.2594, 0.3637], ["Ge", 0.2453, 0.9937, 0.3634], ["Ge", 0.008, 0.7595, 0.3631], ["Ge", 0.2519, 0.4929, 0.3621], ["Ge", 0.4954, 0.2526, 0.3616], ["Ge", 0.7545, 0.002, 0.3603], ["Ge", 0.5055, 0.7566, 0.3602], ["Ge", 0.7509, 0.4964, 0.3603], ["Ge", 0.125, 0.125, 0.3178], ["Ge", 0.375, 0.375, 0.3178], ["Ge", 0.125, 0.625, 0.3178], ["Ge", 0.375, 0.875, 0.3178], ["Ge", 0.625, 0.125, 0.3178], ["Ge", 0.875, 0.375, 0.3178], ["Ge", 0.625, 0.625, 0.3178], ["Ge", 0.875, 0.875, 0.3178], ["Ge", 0.0041, 0.9959, 0.2741], ["Ge", 0.2459, 0.2541, 0.2741], ["Ge", 0.0041, 0.4959, 0.2741], ["Ge", 0.2459, 0.7541, 0.2741], ["Ge", 0.5041, 0.9959, 0.2741], ["Ge", 0.7459, 0.2541, 0.2741], ["Ge", 0.5041, 0.4959, 0.2741], ["Ge", 0.7459, 0.7541, 0.2741], ["Ge", 0.125, 0.375, 0.2274], ["Sn", 0.375, 0.125, 0.2274], ["Ge", 0.125, 0.875, 0.2274], ["Sn", 0.375, 0.625, 0.2274], ["Ge", 0.625, 0.375, 0.2274], ["Sn", 0.875, 0.125, 0.2274], ["Ge", 0.625, 0.875, 0.2274], ["Sn", 0.875, 0.625, 0.2274], ["Ge", 0.0041, 0.2541, 0.1807], ["Ge", 0.2459, 0.9959, 0.1807], ["Ge", 0.0041, 0.7541, 0.1807], ["Ge", 0.2459, 0.4959, 0.1807], ["Ge", 0.5041, 0.2541, 0.1807], ["Ge", 0.7459, 0.9959, 0.1807], ["Ge", 0.5041, 0.7541, 0.1807], ["Ge", 0.7459, 0.4959, 0.1807], ["Ge", 0.125, 0.125, 0.137], ["Ge", 0.375, 0.375, 0.137], ["Ge", 0.125, 0.625, 0.137], ["Ge", 0.375, 0.875, 0.137], ["Ge", 0.625, 0.125, 0.137], ["Ge", 0.875, 0.375, 0.137], ["Ge", 0.625, 0.625, 0.137], ["Ge", 0.875, 0.875, 0.137], ["Ge", 0.9945, 0.0056, 0.0942], ["Ge", 0.253, 0.2439, 0.0931], ["Ge", 0.0031, 0.4968, 0.0917], ["Ge", 0.2372, 0.7625, 0.0918], ["Ge", 0.5018, 0.995, 0.093], ["Ge", 0.743, 0.2594, 0.0942], ["Ge", 0.4935, 0.5055, 0.0925], ["Ge", 0.752, 0.742, 0.093], ["Ge", 0.1255, 0.3647, 0.0509], ["Sn", 0.3681, 0.1069, 0.0407], ["Ge", 0.1054, 0.8831, 0.0474], ["Sn", 0.3531, 0.6282, 0.0424], ["Ge", 0.6156, 0.3748, 0.0503], ["Sn", 0.8635, 0.1305, 0.0455], ["Ge", 0.6249, 0.8668, 0.0521], ["Sn", 0.8665, 0.6084, 0.0392], ["Ge", 0.0158, 0.2434, 0.0032], ["Ge", 0.1976, 0.0153, 0.9953], ["Ge", 0.9692, 0.7791, 0.0015], ["Ge", 0.2592, 0.4549, 0.001], ["Ge", 0.486, 0.2668, 0.0049], ["Ge", 0.7495, 0.9743, 0.0054], ["Ge", 0.5148, 0.7426, 0.005], ["Ge", 0.7006, 0.4973, 0.9946], ["O", 0.4224, 0.7641, 0.7818], ["O", 0.1086, 0.1984, 0.6762], ["Ti", 0.8241, 0.8894, 0.7654], ["O", 0.5246, 0.2501, 0.9537], ["Ti", 0.9413, 0.5154, 0.688], ["O", 0.5719, 0.6078, 0.7292], ["O", 0.3119, 0.1649, 0.8042], ["O", 0.69, 0.0117, 0.958], ["O", 0.6056, 0.8943, 0.6172], ["O", 0.1483, 0.6248, 0.4735], ["O", 0.7297, 0.7561, 0.7833], ["O", 0.9546, 0.0006, 0.5123], ["Ti", 0.176, 0.0126, 0.6818], ["O", 0.8165, 0.5706, 0.7139], ["O", 0.2691, 0.9459, 0.5238], ["O", 0.8492, 0.9469, 0.7121], ["O", 0.9831, 0.0151, 0.8966], ["O", 0.9384, 0.7932, 0.5629], ["Y", 0.3732, 0.5979, 0.5401], ["O", 0.3254, 0.9915, 0.8658], ["Y", 0.7148, 0.5619, 0.7741], ["O", 0.0955, 0.0411, 0.8287], ["O", 0.7575, 0.2087, 0.7114], ["O", 0.9326, 0.7222, 0.8443], ["O", 0.002, 0.3997, 0.7173], ["O", 0.2686, 0.1075, 0.7281], ["Ti", 0.1679, 0.0736, 0.7743], ["Ti", 0.7257, 0.2728, 0.761], ["O", 0.8593, 0.18, 0.7867], ["O", 0.9936, 0.25, 0.8524], ["Y", 0.198, 0.3104, 0.7219], ["Y", 0.6071, 0.0881, 0.5689], ["O", 0.0525, 0.5709, 0.5822], ["O", 0.9831, 0.3174, 0.9578], ["Y", 0.2577, 0.0798, 0.5703], ["O", 0.1849, 0.8549, 0.6925], ["O", 0.0375, 0.6381, 0.668], ["Ti", 0.6513, 0.3695, 0.5349], ["O", 0.3325, 0.3303, 0.8804], ["Ti", 0.8031, 0.353, 0.6088], ["O", 0.2127, 0.9521, 0.9456], ["O", 0.3213, 0.2483, 0.5968], ["O", 0.5247, 0.9474, 0.5002], ["Ti", 0.341, 0.1684, 0.8603], ["Y", 0.6124, 0.6449, 0.9194], ["O", 0.0863, 0.1397, 0.5906], ["O", 0.4722, 0.9923, 0.7925], ["Ti", 0.1346, 0.0016, 0.8854], ["O", 0.6992, 0.8917, 0.856], ["O", 0.1532, 0.4172, 0.7795], ["Ti", 0.1555, 0.569, 0.6333], ["Ti", 0.8317, 0.8716, 0.5373], ["O", 0.4072, 0.3038, 0.7365], ["Y", 0.4608, 0.9824, 0.6504], ["O", 0.5204, 0.4721, 0.5071], ["O", 0.4755, 0.4447, 0.6752], ["Ti", 0.3711, 0.8965, 0.8183], ["Y", 0.8052, 0.9465, 0.9116], ["O", 0.5893, 0.2028, 0.7796], ["O", 0.7198, 0.758, 0.5546], ["O", 0.5309, 0.267, 0.5472], ["Y", 0.9931, 0.8274, 0.6919], ["O", 0.2771, 0.5888, 0.6738], ["O", 0.4328, 0.7918, 0.8606], ["O", 0.2952, 0.5653, 0.8383], ["O", 0.4477, 0.8443, 0.6975], ["O", 0.7508, 0.2469, 0.566], ["O", 0.1204, 0.4894, 0.8803], ["Ti", 0.3746, 0.3283, 0.5567], ["O", 0.4335, 0.9951, 0.5752], ["O", 0.6248, 0.6372, 0.9915], ["Y", 0.6602, 0.5454, 0.6704], ["O", 0.3467, 0.5445, 0.7524], ["Y", 0.3077, 0.7364, 0.722], ["Y", 0.9818, 0.3425, 0.7927], ["Ti", 0.4888, 0.4626, 0.7419], ["Ti", 0.6117, 0.7554, 0.5984], ["Ti", 0.9227, 0.1081, 0.8375], ["O", 0.3384, 0.7461, 0.4969], ["O", 0.109, 0.141, 0.4797], ["O", 0.0296, 0.9973, 0.6625], ["Ti", 0.0854, 0.4509, 0.5479], ["O", 0.6399, 0.6409, 0.47], ["O", 0.6707, 0.4693, 0.9411], ["O", 0.9055, 0.2353, 0.6326], ["O", 0.7347, 0.6806, 0.6302], ["O", 0.2307, 0.4289, 0.948], ["O", 0.8688, 0.8881, 0.9831], ["O", 0.6808, 0.3653, 0.64], ["Ti", 0.4072, 0.8839, 0.5323], ["O", 0.304, 0.2233, 0.5142], ["O", 0.7454, 0.4681, 0.5661], ["O", 0.9013, 0.9531, 0.8098], ["O", 0.1184, 0.1416, 0.9818], ["O", 0.7825, 0.007, 0.5643], ["O", 0.082, 0.207, 0.761], ["O", 0.2433, 0.4377, 0.5378], ["Ti", 0.4336, 0.1538, 0.7572], ["Ti", 0.7711, 0.7502, 0.8493], ["O", 0.1484, 0.8366, 0.8726], ["Ti", 0.4036, 0.5421, 0.6368], ["O", 0.4707, 0.7529, 0.5623], ["O", 0.0681, 0.9925, 0.7427], ["O", 0.6872, 0.9749, 0.7693], ["Y", 0.5633, 0.8471, 0.7488], ["O", 0.5166, 0.6448, 0.6345], ["O", 0.7895, 0.1036, 0.8662], ["Y", 0.5198, 0.346, 0.8991], ["O", 0.876, 0.4815, 0.6364], ["O", 0.1394, 0.412, 0.6384], ["O", 0.4988, 0.1742, 0.8646], ["O", 0.6372, 0.1268, 0.4705], ["O", 0.6635, 0.6296, 0.8483], ["Y", 0.1046, 0.3067, 0.9074], ["O", 0.6392, 0.3909, 0.7288], ["O", 0.2005, 0.1492, 0.8942], ["O", 0.5661, 0.1323, 0.6306], ["O", 0.0323, 0.7298, 0.9564], ["O", 0.2771, 0.6104, 0.5986], ["O", 0.7771, 0.7462, 0.9081], ["O", 0.3985, 0.3944, 0.0049], ["O", 0.2421, 0.9145, 0.7871], ["O", 0.5414, 0.4739, 0.7951], ["O", 0.1631, 0.6845, 0.772], ["O", 0.4351, 0.4593, 0.5864], ["Y", 0.059, 0.6764, 0.8955], ["O", 0.9992, 0.3345, 0.5704], ["Y", 0.4704, 0.6254, 0.8288], ["Y", 0.5747, 0.2528, 0.6801], ["O", 0.4617, 0.5345, 0.894], ["O", 0.7332, 0.3391, 0.4888], ["O", 0.4926, 0.0925, 0.711], ["Ti", 0.0634, 0.2612, 0.6259], ["Ti", 0.2248, 0.5512, 0.7881], ["Y", 0.0633, 0.8369, 0.8029], ["Y", 0.3297, 0.8252, 0.9138], ["Y", 0.9167, 0.14, 0.5591], ["Ti", 0.2784, 0.5102, 0.8952], ["O", 0.999, 0.4698, 0.501], ["O", 0.2517, 0.6517, 0.9163], ["O", 0.4873, 0.7786, 0.9521], ["O", 0.8073, 0.8357, 0.4808], ["Y", 0.8567, 0.6314, 0.5831], ["O", 0.9459, 0.7807, 0.7536], ["O", 0.2755, 0.0238, 0.6388], ["Y", 0.933, 0.1173, 0.7092], ["Y", 0.635, 0.0576, 0.8273], ["O", 0.8036, 0.4003, 0.7873]]}, "definitions": "The barrier for holes is the channel's valence edge less the insulator's, and that for electrons is the insulator's conduction edge less the channel's. By our own rule, the glass's valence edge passes over one filled level for every 20 anions, which in oxides usually puts it 0.2 to 0.7 eV under the highest, and with nitrogen can put it further. Its conduction edge passes over up to as many empty levels that are spread over fewer than ten atoms.", "notes_on_the_results": {"caveats": ["The channel has next to no gap in this calculation, and any that the real one has would lower the barrier for electrons."]}, "run_times": ["r²SCAN and HSE06 on the channel's crystal in our DFT code (8 atoms): 55 s on 16 vCPUs (Intel Xeon).", "melt, quench and vibrations of the glass with PET-MAD, 6 runs (99 atoms): 2,020 to 2,360 s each on 4 vCPUs (AMD EPYC).", "r²SCAN relaxation of the glass in our DFT code, 6 runs (99 atoms): 101 to 805 s each on 16 vCPUs (AMD EPYC, Intel Xeon).", "levels of the glass in our DFT code, once with HSE06 and twice with dielectric-dependent PBE0, 6 runs (99 atoms): 215 to 1,195 s each on 16 vCPUs (AMD EPYC, Intel Xeon).", "melt and quench of the insulator on the channel with PET-MAD, 10 runs (236 atoms): 1,114 to 2,217 s each on 16 vCPUs (AMD EPYC).", "r²SCAN relaxation of the stack in our DFT code, 10 runs (236 atoms): 266 to 1,112 s each on 16 vCPUs (AMD EPYC, Intel Xeon)."]}